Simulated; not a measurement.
{"formula": "Rb2Pd3Se4", "space_group": "Fmmm", "property": "band gap", "method": {"name": "HSE06, without phonons or spin–orbit coupling, but for the values that name the coupling", "program": "dft", "known_error": "In our tests on nine compounds of Pd, Pt or Ir without moments, none an oxide, fluoride or chloride, HSE06 missed the measured gap by 0.3 eV on average, either way."}, "notes": ["HSE06's band edges were sought on its k-mesh, at points where the ground state's bands lie at or near their edges, and where its own levels pointed to a narrower gap. So a place that symmetry doesn't fix is usually taken from those bands, and is only rough.", "Coordinates of k are in the reciprocal axes of the conventional cell."], "values": {"band_gap_eV": 1.55, "gap_type": "indirect", "valence_top_at": "near k = (0.67, 0, 0)", "conduction_bottom_at": "near k = (0.44, 0, 0.98)", "least_direct_gap_eV": 1.82, "least_direct_gap_at": "near k = (0, 0.83, 0.99)", "band_gap_with_spin_orbit_eV": 1.55}, "structure": {"cell": {"a": 6.386, "b": 10.987, "c": 13.496}, "sites": [["Rb", "8i", 0, 0, 0.3498], ["Pd", "4a", 0, 0, 0], ["Pd", "8e", 0.25, 0.25, 0], ["Se", "16m", 0, 0.167, 0.122]], "relaxed_in": "r²SCAN+rVV10", "starting_structure": "a calculated one from the Alexandria database"}, "ground_state": {"method": "r²SCAN+rVV10", "program": "dft", "energy_above_hull_meV_per_atom": 0, "band_gap_eV": 0.94, "magnetic_order": "none"}, "notes_on_the_results": {"notes": ["Spin–orbit coupling doesn't change the gap in r²SCAN on this structure, and so is taken not to change HSE06's."]}, "run_times": {"this_property": ["HSE06 single point with band energies, 2 runs (9 atoms, 63 k-points): 21 s (bands at 1 k-point) and 37 s (bands at 9 k-points) on 16 vCPUs (Intel Xeon).", "r²SCAN single point, 2 runs (9 atoms): 12 s (45 k-points) and 24 s (192 k-points) on 4 vCPUs (Intel Xeon).", "r²SCAN single point with band energies (9 atoms, 5×5×5 k-mesh, bands at 121 k-points): 9 s on 16 vCPUs (Intel Xeon).", "r²SCAN single point with band energies, 2 runs (9 atoms, 5×5×5 k-mesh): 24 s (bands at 47 k-points) and 40 s (bands at 64 k-points) on 4 vCPUs (Intel Xeon).", "r²SCAN+SOC single point with band energies (9 atoms, 63 k-points, with a search for the band edges over many further k-points): 21 s on 16 vCPUs (Intel Xeon).", "Together these used 30 vCPU-minutes.", "Of these, the runs added for a study of the band edges with spin–orbit coupling (methods run: r²SCAN, r²SCAN+SOC) used 15 vCPU-minutes.", "A calculation may also rest on runs that weren't added for it."]}}